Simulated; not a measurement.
{"formula": "GaAl7N8", "space_group": "Cm", "property": "a dopant's or impurity's charge states, levels and formation energy", "of": {"defect": "K on Ga's site"}, "series": ["Guests on Ga's site in GaAl7N8 (Cm)", "K on Ga's site in different crystals"], "results": {"r²SCAN": {"method": {"name": "r²SCAN supercell at one k-point, searched from several starting structures in PBEsol, corrected for its size, and set against HSE06's band edges, with the energies of the states that are stable or nearly so from a larger supercell of 128 atoms", "program": "VASP 6.6.1 for the supercells and the alignment of the band edges, and our DFT code for the host's permittivities, gap in HSE06 and competing phases, with our own scripts for the search, the relaxations and the size correction", "known_error": "As it's run here, against 16 measured levels of s and p elements on a site (12 in Si or Ge), this method was 0.09 eV off on average, or 7% of the gap (34% at worst), where guessing mid-gap is 31% off. That passed our mark. It gave no value for 2 more. The tests of the method as it's run here weren't blind: the calculation, and our rules for which values count, were refined after results on those cases had been seen, though nothing was fitted to them. Localised holes have come out as much as 0.8 eV too deep, which for Zn in Ga₂O₃ was 108% of the measured depth. Formation energies were checked only for 8 interstitial 3d metals in Si, and were 0.43 eV (16%) from measured ones on average, and mostly too low.", "formation_energies": "They are VASP's, all shifted by under 0.01 eV, which is our DFT code's difference from it on single points at a charge of −2, each with its own elements. That is because VASP's PAW files here are lighter."}, "values": {"host_band_gap_in_HSE06_eV": 5.23, "stable_charges": [0, -1, -2], "further_charges_may_be_stable": true, "transition_levels": [{"charges": "0/-1", "above_valence_band_eV": null, "below_conduction_band_eV": null}, {"charges": "-1/-2", "rests_on": "the carrier's orbital in the distorted cell without it, which avoids self-interaction", "above_valence_band_eV": 2.57, "below_conduction_band_eV": 2.66, "kind": "hole localised at the defect"}], "formation_energy_with_fermi_level_at_valence_band_top_eV": {"0": null, "-1": 9.2, "-2": 11.77}, "formation_energy_with_fermi_level_in_mid_gap_eV": 6.54, "growth_for_these_energies": {"favours_the_defect": "most", "chemical_potentials_from_elements_at_0_K_eV": {"K": -0.18, "Ga": -0.27}, "in_equilibrium_with": ["N₂ gas at 1000 K and 1 bar", "solid K₂Ga₃ from the Materials Project", "solid GaN from the Materials Project"]}, "unpaired_electrons": {"-1": 1, "-2": 0}, "capture_of_a_carrier": {"charge_before": -1, "captures": "electron", "zero_phonon_line_eV": 2.66, "relaxation_energy_eV": 0.8, "mean_phonon_energy_meV": 74, "huang_rhys_factor": 10.8, "classical_barrier_to_nonradiative_capture_eV": 1.08, "emission_peak_if_radiative_eV": 1.86, "emission_width_at_300_K_eV": 0.61}}, "bader_charges": {"method": "Bader's partition of r²SCAN's density in our DFT code, on VASP's structures and spins, in units of e. They are usually much smaller than formal charges.", "by_the_cell's_charge": {"−2": {"guest": 0.68, "atom_that_it_replaces": 1.65, "nearest_neighbours": [{"element": "N", "count": 4, "mean_charge": -2.42, "in_the_perfect_crystal": -2.29}]}}}, "second_code": {"method": "Our DFT code repeated the stable states in r²SCAN as single points on VASP's structures and spins, with its own PAW files and its own energies of the elements. It then searched each for a lower electronic state, with the spin free and the atoms held. The structures, the band edges, any change in a larger supercell and any hydrogen-like estimate are taken from the first calculation, so those aren't checked. For a localised carrier only the closed shell at its structure was repeated, since its energy is taken from that.", "levels_above_valence_band": {"(−1/−2)": {"VASP_eV": 2.57, "dft_eV": 2.54, "difference_as_percent_of_the_gap": -0.5}}, "formation_energy_from_the_elements_in_mid_gap": {"VASP_eV": 6.63, "dft_eV": 6.63, "difference_as_percent": 0.0}, "search_by_charge": {"−2": "It found no state more than 0.05 eV lower."}}}, "HSE06": {"method": {"name": "HSE06 supercell at one k-point, with the atoms relaxed from where r²SCAN left them after a search in PBEsol, and from its own state with a further hole, and corrected for its size, with r²SCAN's changes of energy in a larger supercell of 128 atoms", "program": "Our DFT code, after the semilocal runs in VASP 6.6.1, with our own scripts for the search, the relaxations and the size correction", "known_error": "As it's run here, against 18 measured levels of s and p elements on a site (13 in Si or Ge), this method was 0.08 eV off on average, or 9% of the gap (36% at worst), and mostly too high, where guessing mid-gap is 32% off. That passed our mark. The tests of the method as it's run here weren't blind: the calculation, and our rules for which values count, were refined after results on those cases had been seen, though nothing was fitted to them. It usually binds a localised hole less deeply than the study in r²SCAN does."}, "values": {"host_band_gap_eV": 5.23, "stable_charges": [2, 1, 0, -1, -2], "further_charges_may_be_stable": true, "transition_levels": [{"charges": "+2/+1", "above_valence_band_eV": 0.51, "below_conduction_band_eV": 4.72}, {"charges": "+1/0", "above_valence_band_eV": 1.16, "below_conduction_band_eV": 4.07}, {"charges": "0/-1", "above_valence_band_eV": 1.66, "below_conduction_band_eV": 3.57}, {"charges": "-1/-2", "above_valence_band_eV": 2.18, "below_conduction_band_eV": 3.05}], "capture_of_a_carrier": {"charge_before": -1, "captures": "electron", "zero_phonon_line_eV": 3.05, "relaxation_energy_eV": 0.91, "mean_phonon_energy_meV": 73, "huang_rhys_factor": 12.4, "classical_barrier_to_nonradiative_capture_eV": 1.27, "emission_peak_if_radiative_eV": 2.14, "emission_width_at_300_K_eV": 0.64}}}, "DD-RSH-CAM": {"method": {"name": "DD-RSH-CAM supercell at one k-point, with the atoms relaxed from where r²SCAN left them after a search in PBEsol, and from its own state with a further hole, and corrected for its size, with r²SCAN's changes of energy in a larger supercell of 128 atoms", "program": "Our DFT code, after the semilocal runs in VASP 6.6.1, with our own scripts for the search, the relaxations and the size correction", "known_error": "As it's run here, against 16 measured levels of s and p elements on a site (13 in Si or Ge), this method was 0.10 eV off on average, or 10% of the gap (42% at worst), and mostly too high, where guessing mid-gap is 31% off. That passed our mark. It gave no value for 2 more. The tests of the method as it's run here weren't blind: the calculation, and our rules for which values count, were refined after results on those cases had been seen, though nothing was fitted to them. Localised holes have come out over 1 eV too deep, which for Li in MgO is over 150% of the measured depth."}, "values": {"host_band_gap_eV": 5.99, "stable_charges": [2, 1, 0, -1, -2], "further_charges_may_be_stable": true, "transition_levels": [{"charges": "+2/+1", "above_valence_band_eV": 1.17, "below_conduction_band_eV": 4.82}, {"charges": "+1/0", "above_valence_band_eV": 1.86, "below_conduction_band_eV": 4.13}, {"charges": "0/-1", "above_valence_band_eV": 2.36, "below_conduction_band_eV": 3.63}, {"charges": "-1/-2", "above_valence_band_eV": 2.86, "below_conduction_band_eV": 3.13}], "capture_of_a_carrier": {"charge_before": -1, "captures": "electron", "zero_phonon_line_eV": 3.13, "relaxation_energy_eV": 0.96, "mean_phonon_energy_meV": 74, "huang_rhys_factor": 13.0, "classical_barrier_to_nonradiative_capture_eV": 1.24, "emission_peak_if_radiative_eV": 2.18, "emission_width_at_300_K_eV": 0.66}}}}, "agreement": "The functionals r²SCAN, HSE06 and DD-RSH-CAM agree that this defect can turn negative (an acceptor level), but not on whether it can also turn positive (a donor level): in r²SCAN it is stable at a charge of 0, −1 and −2; in HSE06 and DD-RSH-CAM at +2, +1, 0, −1 and −2. A level counts here however deep it is, and needn't dope the crystal. In r²SCAN a state at a disputed charge isn't counted, so that difference may not be real. Further charges may be stable in each. Of the levels that can be compared, (+2/+1) differs most: HSE06 and DD-RSH-CAM put it 10% and 20% of the way up their gaps, and differ by 10% of the gap. Levels that aren't settled in r²SCAN are left out of this comparison, and may differ more. These results aren't independent: the hybrids start from r²SCAN's structures and spins, from each other's, or from their own with a further hole, and try no other charge, and r²SCAN takes HSE06's band edges.", "formation_energy_from_the_elements_in_mid_gap": {"about": "The guest comes from its element at 0 K, and any atom that it replaces returns to its own, so no compound limits their chemical potentials. The Fermi level is in the middle of HSE06's gap, and each method has its own lowest charge there. The elements have r²SCAN's structures and magnetic orders in each method, but for weak moments and moves worth under 0.05 eV, and any change that r²SCAN found in a larger supercell is added in each, unless the notes on HSE06 say otherwise. Unless it's noted otherwise, the r²SCAN and rev-vdW-DF2 values are VASP's, shifted by our DFT code's difference from it on single points in r²SCAN. The HSE06 value comes from the same code and supercells as its levels, with no dispersion forces. The rev-vdW-DF2 value comes from single points in VASP on r²SCAN's structures and spins, at each charge within 0.5 eV of the lowest in r²SCAN. HSE06's and rev-vdW-DF2's formation energies haven't been checked against measurements.", "r²SCAN": {"program": "VASP, shifted towards our DFT code", "charge": -2, "energy_eV": 6.63}, "HSE06": {"program": "our DFT code", "charge": -2, "energy_eV": 6.73, "by_charge_with_fermi_level_at_valence_band_top_eV": {"+2": 6.45, "+1": 6.95, "0": 8.12, "−1": 9.77, "−2": 11.96}}, "rev-vdW-DF2": {"program": "VASP, shifted towards our DFT code", "charge": -2, "energy_eV": 6.26}, "agreement": {"on_the_sign": "they agree", "spread_eV": 0.47, "spread_as_percent_of_the_mean_size": 7}}, "explaining_quantities": {"about": "These are for the first supercell, and the charges that came out stable, except those whose energy is only an estimate. Each functional relaxes from the last one's structure, and stops once it's predicted to gain under 8 meV more (16 in r²SCAN, after its first step), so distances may be a few hundredths of an Å off its own minimum, or still the last one's. One k-point can split bonds that should be equal, by as much as 6% for a soft centre in a narrow gap, and so a splitting of that size doesn't show a real distortion. A guest's move off its site may be false too. Orbitals are Kohn–Sham ones at the supercell's one k-point, which misses the band edges, and count from that functional's own valence-band top with no correction for the cell's charge, so they aren't transition levels. The nearest atoms needn't all be bonded.", "host_band_edges_on_r²SCAN's_structure_with_the_mean_potentials_aligned": {"r²SCAN": {"valence_band_top_eV": 0.0, "conduction_band_bottom_eV": 4.48}, "HSE06": {"valence_band_top_eV": -0.63, "conduction_band_bottom_eV": 4.59}}, "host_static_permittivity_in_r²SCAN_principal_values": [8.0, 8.0, 9.3], "r²SCAN": {"moments_and_shares": "within VASP's atomic spheres", "nearest_atoms_of_the_replaced_atom_Å": {"N": [1.94, 1.94, 1.94, 1.95]}, "by_charge": {"-1": {"nearest_atoms_Å": {"N": [2.26, 2.35, 2.36, 2.41]}, "guest_off_its_site_Å": 0.18, "largest_move_of_a_host_atom_Å": 0.5, "percent_of_the_trapped_carrier_on_the_guest": 15}, "-2": {"nearest_atoms_Å": {"N": [2.36, 2.36, 2.36, 2.4]}, "guest_off_its_site_Å": 0.13, "largest_move_of_a_host_atom_Å": 0.57, "the_cell's_moment_μB": 0, "highest_filled_orbital": {"eV": 1.02, "percent_on_the_guest": 10}, "lowest_empty_orbital": {"eV": 5.61, "percent_on_the_guest": 2}}}}, "HSE06": {"moments_and_shares": "Hirshfeld's and Voronoi's, in our DFT code", "nearest_atoms_of_the_replaced_atom_Å": {"N": [1.93, 1.93, 1.94, 1.95]}, "by_charge": {"+2": {"nearest_atoms_Å": {"N": [2.33, 2.33, 2.33, 2.36]}, "guest_off_its_site_Å": 0.02, "largest_move_of_a_host_atom_Å": 0.41, "the_cell's_moment_μB": 4, "moment_on_the_guest_μB": 0.23, "highest_filled_orbital": {"eV": -0.3, "percent_on_the_guest": 0}, "lowest_empty_orbital": {"eV": 1.68, "percent_on_the_guest": 6}}, "+1": {"nearest_atoms_Å": {"N": [2.31, 2.32, 2.32, 2.41]}, "guest_off_its_site_Å": 0.1, "largest_move_of_a_host_atom_Å": 0.42, "the_cell's_moment_μB": 1, "moment_on_the_guest_μB": 0.06, "highest_filled_orbital": {"eV": 0.45, "percent_on_the_guest": 4}, "lowest_empty_orbital": {"eV": 1.99, "percent_on_the_guest": 7}}, "0": {"nearest_atoms_Å": {"N": [2.3, 2.31, 2.35, 2.41]}, "guest_off_its_site_Å": 0.17, "largest_move_of_a_host_atom_Å": 0.48, "the_cell's_moment_μB": 2, "moment_on_the_guest_μB": 0.12, "highest_filled_orbital": {"eV": 0.66, "percent_on_the_guest": 5}, "lowest_empty_orbital": {"eV": 2.15, "percent_on_the_guest": 7}}, "-1": {"nearest_atoms_Å": {"N": [2.28, 2.36, 2.37, 2.41]}, "guest_off_its_site_Å": 0.18, "largest_move_of_a_host_atom_Å": 0.51, "the_cell's_moment_μB": 1, "moment_on_the_guest_μB": 0.07, "highest_filled_orbital": {"eV": 0.79, "percent_on_the_guest": 5}, "lowest_empty_orbital": {"eV": 2.42, "percent_on_the_guest": 7}}, "-2": {"nearest_atoms_Å": {"N": [2.35, 2.35, 2.35, 2.4]}, "guest_off_its_site_Å": 0.12, "largest_move_of_a_host_atom_Å": 0.57, "the_cell's_moment_μB": 0, "highest_filled_orbital": {"eV": 0.92, "percent_on_the_guest": 6}, "lowest_empty_orbital": {"eV": 6.33, "percent_on_the_guest": 1}}}}, "DD-RSH-CAM": {"moments_and_shares": "Hirshfeld's and Voronoi's, in our DFT code", "nearest_atoms_of_the_replaced_atom_Å": {"N": [1.93, 1.93, 1.94, 1.95]}, "by_charge": {"+2": {"nearest_atoms_Å": {"N": [2.32, 2.33, 2.33, 2.35]}, "guest_off_its_site_Å": 0.02, "largest_move_of_a_host_atom_Å": 0.4, "the_cell's_moment_μB": 4, "moment_on_the_guest_μB": 0.24, "highest_filled_orbital": {"eV": -0.32, "percent_on_the_guest": 0}, "lowest_empty_orbital": {"eV": 2.9, "percent_on_the_guest": 8}}, "+1": {"nearest_atoms_Å": {"N": [2.31, 2.31, 2.32, 2.42]}, "guest_off_its_site_Å": 0.1, "largest_move_of_a_host_atom_Å": 0.42, "the_cell's_moment_μB": 1, "moment_on_the_guest_μB": 0.06, "highest_filled_orbital": {"eV": 0.45, "percent_on_the_guest": 4}, "lowest_empty_orbital": {"eV": 3.28, "percent_on_the_guest": 7}}, "0": {"nearest_atoms_Å": {"N": [2.29, 2.31, 2.35, 2.41]}, "guest_off_its_site_Å": 0.17, "largest_move_of_a_host_atom_Å": 0.48, "the_cell's_moment_μB": 2, "moment_on_the_guest_μB": 0.12, "highest_filled_orbital": {"eV": 0.66, "percent_on_the_guest": 5}, "lowest_empty_orbital": {"eV": 3.44, "percent_on_the_guest": 7}}, "-1": {"nearest_atoms_Å": {"N": [2.27, 2.35, 2.36, 2.41]}, "guest_off_its_site_Å": 0.18, "largest_move_of_a_host_atom_Å": 0.5, "the_cell's_moment_μB": 1, "moment_on_the_guest_μB": 0.07, "highest_filled_orbital": {"eV": 0.79, "percent_on_the_guest": 5}, "lowest_empty_orbital": {"eV": 3.73, "percent_on_the_guest": 7}}, "-2": {"nearest_atoms_Å": {"N": [2.35, 2.35, 2.35, 2.4]}, "guest_off_its_site_Å": 0.12, "largest_move_of_a_host_atom_Å": 0.57, "the_cell's_moment_μB": 0, "highest_filled_orbital": {"eV": 0.92, "percent_on_the_guest": 5}, "lowest_empty_orbital": {"eV": 7.17, "percent_on_the_guest": 1}}}}}, "structure": {"host": {"relaxed_in": "r²SCAN", "relaxed_by": "our DFT code", "cell": {"a": 10.019, "b": 6.231, "c": 7.364, "beta": 132.87}, "sites": [["Ga", "2a", 0, 0, 0], ["Al", "2a", 0.0854, 0, 0.6667], ["Al", "2a", 0.5012, 0, 0.0005], ["Al", "2a", 0.5827, 0, 0.666], ["Al", "4b", 0.2511, 0.2502, 0.5008], ["Al", "4b", 0.3348, 0.2494, 0.1681], ["N", "2a", 0.3109, 0, 0.0007], ["N", "2a", 0.3929, 0, 0.6667], ["N", "2a", 0.8052, 0, 1], ["N", "2a", 0.8928, 0, 0.6602], ["N", "4b", 0.0613, 0.2506, 0.5008], ["N", "4b", 0.1471, 0.2548, 0.1709]], "starting_structure": "an ordered model of a disordered alloy, made by putting other elements into a structure from the Materials Project or the Crystallography Open Database and relaxing it with the learned potential PET-OMat"}, "defect_in_r²SCAN": {"supercell_vectors_Å": [[-5.009, -6.231, -5.396], [5.009, -6.231, 5.396], [-5.01, -6.231, 5.398]], "the_16_nearest_atoms_from_the_guest_by_charge_Å": {"-1": [["N", 0.85, 1.8, 1.07], ["N", 0.79, -1.98, 0.99], ["N", 0.81, -0.15, -2.21], ["N", -2.4, -0.15, -0.08], ["Al", -2.55, 1.42, 0.84], ["Al", 0.06, 3.04, -0.09], ["Al", 0.06, 1.45, 2.73], ["Al", 0.08, 1.38, -2.83], ["Al", -2.51, -1.73, 0.84], ["Al", -2.53, -0.15, -1.91], ["Al", 2.71, 1.42, 0.85], ["Al", 0.08, -1.77, 2.64], ["N", 3.18, -0.15, -0.07], ["Al", 2.58, -1.73, 0.85], ["Al", 2.6, -0.15, -1.91], ["Al", 0.09, -3.27, -0.04]], "-2": [["N", 0.88, 1.87, 1.13], ["N", 0.88, -1.87, 1.13], ["N", 0.92, 0.0, -2.17], ["N", -2.4, 0.0, 0.03], ["Al", -2.48, 0.0, -1.8], ["Al", -2.47, -1.58, 0.95], ["Al", -2.47, 1.58, 0.95], ["Al", 0.17, 1.54, -2.72], ["Al", 0.17, -1.54, -2.72], ["Al", 0.17, 3.13, 0.07], ["Al", 0.16, -3.13, 0.07], ["Al", 0.16, 1.61, 2.75], ["Al", 0.16, -1.61, 2.75], ["Al", 2.66, -1.57, 0.96], ["Al", 2.66, 1.57, 0.96], ["Al", 2.69, 0.0, -1.8]]}}}, "notes": {"on all the methods": ["Charges from +2 to −2 were calculated, in a supercell of 64 atoms whose images lie 9.6 Å apart. There, at one mean-value k-point, away from Γ, VASP relaxed 66 defect structures with PBEsol, and then, with r²SCAN, the best at each charge that the defect held. A relaxation stops, often at its first step in the second functional, once it is predicted to gain under 4 meV more in the first or 8 meV in the second (16 after its first step), and that gain is counted. One that runs out of steps may have up to 50 meV left. The size correction (after Kumagai and Oba) uses a static permittivity of 8.0 to 9.3 by axis. Of the structures in PBEsol, 36 began from random distortions, at charges of +2, +1, 0, −1 and −2. Where PBEsol left other forms near the best there, the lowest few were relaxed in r²SCAN too. That stage found no clearly lower state that is counted.", "Only the nearest neighbours are listed, so longer bonds may be left out.", "Every value leaves out spin–orbit coupling, which in r²SCAN hardly changes the host's gap.", "The host was relaxed with its symmetry kept. On a coarser k-mesh that both codes took, VASP's gap with the supercell's PAW files differs from our DFT code's in HSE06 by −0.008 eV (−0.2%), and in DD-RSH-CAM by −0.045 eV (−0.7%). The conduction-band bottom is set by our DFT code's gap, so depths below it from VASP's cells would change by as much against VASP's own.", "DD-RSH-CAM's share of exact exchange comes from the electronic permittivity in r²SCAN, and wasn't made self-consistent. Fitted to the screening in the random-phase approximation on r²SCAN's bands, its inverse range is 1.44 Å⁻¹.", "The search can still miss a lower structure. In 91 settled defects of a random sample, twelve further random starting structures at each charge that they held lowered the least energy at some Fermi level by over 0.1 eV in 11, in r²SCAN's first supercell. The median of those falls was 0.4 eV (17% of the gap), and the largest 1.9 eV. Counting unstable charges too, 27 of 424 states fell by over 0.1 eV. This record's values include no such further random structures.", "To scale any error here, 0.1 eV is 1.9% of this crystal's gap in HSE06. The tests and other runs of ours that the methods' notes cite mostly used earlier builds of the programs."], "on r²SCAN": ["Aligned by the mean electrostatic potential, HSE06's valence-band top lies 0.63 eV below r²SCAN's, and its conduction-band bottom 0.11 eV above r²SCAN's, whose gap is 4.48 eV with the supercell's settings. Unless it is said below, a deep level stays put while those edges move, so its depth changes by that edge's shift.", "With r²SCAN, VASP also relaxed the states that are stable or nearly so in a larger supercell, of 128 atoms whose images lie 11.8 Å apart, and corrected them likewise. That changed their energies by +0.03 eV at −1, +0.10 eV at −1 with the hole trapped and +0.09 eV at −2. The results include those changes, while the structures and the relaxation that follows a capture are the first cell's. Any other charge takes the change of the nearest one that was repeated without a trapped carrier. Counting from the valence-band top, the first cell alone gave (0/−1) not settled; (−1/−2) at 2.58 eV.", "The level (0/−1) isn't given: a further hole may well be held like the one before it, but this method can't show how deeply. At the level (−1/−2) the hole is localised on a single N (one with 3 Al and 1 K neighbours). Its energy is taken from the orbital that it empties, in the distorted cell with that orbital filled, since r²SCAN would spread it out, and moves with the valence-band top from r²SCAN to HSE06. It isn't known whether the defect can turn positive.", "At a charge of −2, it has 4 N at 2.36 to 2.40 Å, where Ga had 4 N at 1.94 Å. At a charge of −1 the defect has the localised hole. 64% of its orbital is on one N, with 15% on one K nearby. The N's 3 bonds to Al, of 1.80 Å, lengthen by 0.08 Å, and its bond to K, of 2.36 Å, shortens by 0.10 Å.", "These energies put the crystal 2 meV per atom above its competing phases of other formulas, which is within the functional's error, so it is taken as level with them, which narrows the chemical potentials' range or fixes them.", "At a charge of −1 the defect can capture an electron from the conduction-band bottom, which frees 2.66 eV. The atoms then move, by 1.7 amu^½ Å in mass-weighted distance, and give 0.80 eV to phonons, so the emission peaks at 1.86 eV. Of that relaxation, 0.27 eV is the correction for the cell's size, mostly for the ions' polarisation beyond it. The motion and its forces are only those within the cell. By the forces that set off that motion, the phonons' mean energy is 74 meV, and so the Huang–Rhys factor is 11. That makes the band 0.57 eV wide at half its height in the cold, and 0.61 eV at 300 K. The two states' parabolas cross 1.1 eV up, which is the classical barrier to capture without light. Any error in HSE06's gap passes into these energies. Stiff modes rule the phonons' mean energy, so the Huang–Rhys factor is a lower bound. In our tests of an earlier version of this method in GaN, emission peaks were 0.15 to 0.9 eV too low, or 4 to 26% of its gap.", "These further numbers aren't settled. States at a charge of +2, +1 and 0 aren't counted, since this method can't put a further, loosely held hole on the same footing as the trapped first one. If they are counted, then by r²SCAN's own states, at +2, +1, 0, −1 and −2, without the trapped one, (+2/+1) lies 0.74 eV above the valence-band top, (+1/0) lies 1.29 eV above the valence-band top and (0/−1) lies 1.86 eV above the valence-band top.", "These numbers aren't settled, and are only for information. With the Fermi level at the valence-band top, the formation energy came out at 9.05 eV or less at a charge of 0. A bound isn't a run's energy, but that of the next charge with a weakly bound carrier added.", "N₂ is taken as no richer than at 1000 K and 1 bar, and all else is at 0 K.", "The supercell's shape and volume were held, and the strain around this K reaches its images, so the formation energies may be too high or too low.", "HSE06 often makes so wide a gap too narrow, by a few tenths of an eV or, in the widest, by over 2 eV, so levels may lie further from one edge or both than is given, and one just inside the true gap may be missed. The edges' error also passes into the formation energies of charged states, and of those with a shallow or localised carrier.", "The chemical potentials rest on energies at 0 K in r²SCAN, by our DFT code, of the elements, the host and any competing phases, each relaxed within its symmetry and searched for lower magnetic states in small cells. Those phases were picked from lists of known and predicted crystals by earlier calculations and learned potentials' estimates, so one may have been missed. Unmeasured cells that seem to be only the host with a little of the guest weren't counted."], "on HSE06": ["Our DFT code then relaxed the perfect cell and seven of the defect's structures in HSE06, on the same lattice. The perfect cell's atoms moved by up to 0.01 Å, which gained 0.01 eV, and the defect's structures were given the same moves beforehand. The valence-band top and the gap of 5.23 eV are HSE06's by our DFT code for the crystal's own cell, whose atoms were relaxed likewise, but on a k-mesh and with its symmetry kept. That hardly changed the gap.", "At each structure's end our DFT code searched for a lower electronic state, with the net spin free. The atoms were held in that search, so it can miss a state that is lower only once they have moved. For the states that count it found none more than 0.03 eV lower.", "At a charge of 0 the defect was also relaxed from this hybrid's state at a charge of −1, with a further hole put on another N nearby, which gave the state that counts, whose gain on relaxing is from there. It takes the larger supercell's change at −1, whatever is said of its own charge.", "With r²SCAN, VASP also relaxed the states that are stable or nearly so in a larger supercell, of 128 atoms whose images lie 11.8 Å apart, and corrected them likewise. That changed their energies by +0.10 eV at −1 and +0.09 eV at −2. HSE06 wasn't run in that cell, and its energies at those charges are given the same changes. Any other charge takes the change of the nearest one that was repeated without a trapped carrier. Where its own hole is spread and not trapped, that state takes the change of the one without it.", "As the Fermi level rises through the gap, the defect's charge goes from +2 to +1, then 0, then −1, then −2. (+2/+1) lies 0.51 eV above the valence-band top and 4.72 eV below the conduction-band bottom. (+1/0) lies 1.16 eV above the valence-band top and 4.07 eV below the conduction-band bottom. (0/−1) lies 1.66 eV above the valence-band top and 3.57 eV below the conduction-band bottom. (−1/−2) lies 2.18 eV above the valence-band top and 3.05 eV below the conduction-band bottom.", "Counting from the valence-band top, the study from r²SCAN's energies, in the same gap, has (0/−1) not settled; (−1/−2) at 2.57 eV. That study's energy at a charge of −1 isn't plain r²SCAN's, whose self-interaction tends to spread a carrier. The trapped hole's energy is taken from its orbital, as calculated in the same structure without that carrier.", "At a charge of −2, it has 4 N at 2.35 to 2.40 Å, where Ga had 4 N at 1.93 Å. At a charge of −1, with one unpaired electron and 68% of the atoms' spin on one N, it has 4 N at 2.28 to 2.41 Å, where Ga had 4 N at 1.93 Å. At a charge of 0, with two unpaired electrons and 69% of the atoms' spin on two N, it has 4 N at 2.30 to 2.41 Å, where Ga had 4 N at 1.93 Å. At a charge of +1, with one unpaired electron and 76% of the atoms' spin on three N, it has 4 N at 2.31 to 2.41 Å, where Ga had 4 N at 1.93 Å. At a charge of +2, with four unpaired electrons and 69% of the atoms' spin on four N, it has 4 N at 2.33 to 2.36 Å, where Ga had 4 N at 1.93 Å.", "The defect's own relaxation in HSE06 gained 0.02 eV at +2, 0.05 eV at +1, 0.74 eV at 0, 0.02 eV at −1 and 0.01 eV at −2. With self-interaction taken out, the study in r²SCAN traps a hole 2.57 eV from the valence-band top, at a charge of −1. Methods can differ by half an eV or more on such a carrier, even on one structure.", "At a charge of −1 the defect can capture an electron from the conduction-band bottom, which frees 3.05 eV. The atoms then move, by 1.8 amu^½ Å in mass-weighted distance, and give 0.91 eV to phonons, so the emission peaks at 2.14 eV. Of that relaxation, 0.26 eV is the correction for the cell's size, mostly for the ions' polarisation beyond it. The motion and its forces are only those within the cell. By the forces that set off that motion, the phonons' mean energy is 73 meV, and so the Huang–Rhys factor is 12. That makes the band 0.61 eV wide at half its height in the cold, and 0.64 eV at 300 K. The two states' parabolas cross 1.3 eV up, which is the classical barrier to capture without light. Any error in HSE06's gap passes into these energies. Stiff modes rule the phonons' mean energy, so the Huang–Rhys factor is a lower bound. This hybrid's light, as it's calculated here, wasn't checked against measurement.", "HSE06 often makes so wide a gap too narrow, by a few tenths of an eV or, in the widest, by over 2 eV, so levels may lie further from one edge or both than is given, and one just inside the true gap may be missed.", "The search can miss holes that are trapped on separate anions, and the hybrid was given a further start for them only where its notes say so, on one choice of atoms. So a state with several holes may lie lower than any here, by some tenths of an eV or more, which would move or add levels on the valence band's side.", "A further hole began with its spin parallel to the others. "], "on DD-RSH-CAM": ["Our DFT code then relaxed the perfect cell and seven of the defect's structures in DD-RSH-CAM, on the same lattice. The perfect cell's atoms moved by up to 0.01 Å, which gained 0.00 eV, and the defect's structures were given the same moves beforehand. The valence-band top and the gap of 5.99 eV are DD-RSH-CAM's by our DFT code for the crystal's own cell, whose atoms were relaxed likewise, but on a k-mesh and with its symmetry kept. That hardly changed the gap. DD-RSH-CAM's share of exact exchange falls from 100% at short range to 23% at long range, which is the inverse of the crystal's electronic permittivity, and is half way between at 0.3 Å.", "At each structure's end our DFT code searched for a lower electronic state, with the net spin free. The atoms were held in that search, so it can miss a state that is lower only once they have moved. For the states that count it found none more than 0.03 eV lower.", "At a charge of 0 the defect was also relaxed from this hybrid's state at a charge of −1, with a further hole put on another N nearby, which gave the state that counts, whose gain on relaxing is from there. It takes the larger supercell's change at −1, whatever is said of its own charge.", "With r²SCAN, VASP also relaxed the states that are stable or nearly so in a larger supercell, of 128 atoms whose images lie 11.8 Å apart, and corrected them likewise. That changed their energies by +0.10 eV at −1 and +0.09 eV at −2. DD-RSH-CAM wasn't run in that cell, and its energies at those charges are given the same changes. Any other charge takes the change of the nearest one that was repeated without a trapped carrier. Where its own hole is spread and not trapped, that state takes the change of the one without it.", "As the Fermi level rises through the gap, the defect's charge goes from +2 to +1, then 0, then −1, then −2. (+2/+1) lies 1.17 eV above the valence-band top and 4.82 eV below the conduction-band bottom. (+1/0) lies 1.86 eV above the valence-band top and 4.13 eV below the conduction-band bottom. (0/−1) lies 2.36 eV above the valence-band top and 3.63 eV below the conduction-band bottom. (−1/−2) lies 2.86 eV above the valence-band top and 3.13 eV below the conduction-band bottom.", "Counting from the valence-band top, the study from r²SCAN's energies, in HSE06's gap of 5.2 eV, has (0/−1) not settled; (−1/−2) at 2.57 eV. That puts (−1/−2) 2.66 eV below HSE06's conduction-band bottom. That study's energy at a charge of −1 isn't plain r²SCAN's, whose self-interaction tends to spread a carrier. The trapped hole's energy is taken from its orbital, as calculated in the same structure without that carrier.", "At a charge of −2, it has 4 N at 2.35 to 2.40 Å, where Ga had 4 N at 1.94 Å. At a charge of −1, with one unpaired electron and 72% of the atoms' spin on one N, it has 4 N at 2.27 to 2.41 Å, where Ga had 4 N at 1.94 Å. At a charge of 0, with two unpaired electrons and 72% of the atoms' spin on two N, it has 4 N at 2.29 to 2.41 Å, where Ga had 4 N at 1.94 Å. At a charge of +1, with one unpaired electron and 78% of the atoms' spin on three N, it has 4 N at 2.31 to 2.42 Å, where Ga had 4 N at 1.94 Å. At a charge of +2, with four unpaired electrons and 72% of the atoms' spin on four N, it has 4 N at 2.32 to 2.35 Å, where Ga had 4 N at 1.94 Å.", "The defect's own relaxation in DD-RSH-CAM gained 0.02 eV at +2, 0.06 eV at +1, 0.72 eV at 0, 0.02 eV at −1 and 0.01 eV at −2. With self-interaction taken out, the study in r²SCAN traps a hole 2.57 eV from the valence-band top, at a charge of −1. Methods can differ by half an eV or more on such a carrier, even on one structure.", "At a charge of −1 the defect can capture an electron from the conduction-band bottom, which frees 3.13 eV. The atoms then move, by 1.8 amu^½ Å in mass-weighted distance, and give 0.96 eV to phonons, so the emission peaks at 2.18 eV. Of that relaxation, 0.29 eV is the correction for the cell's size, mostly for the ions' polarisation beyond it. The motion and its forces are only those within the cell. By the forces that set off that motion, the phonons' mean energy is 74 meV, and so the Huang–Rhys factor is 13. That makes the band 0.62 eV wide at half its height in the cold, and 0.66 eV at 300 K. The two states' parabolas cross 1.2 eV up, which is the classical barrier to capture without light. Any error in DD-RSH-CAM's gap passes into these energies. Stiff modes rule the phonons' mean energy, so the Huang–Rhys factor is a lower bound. This hybrid's light, as it's calculated here, wasn't checked against measurement.", "The search can miss holes that are trapped on separate anions, and the hybrid was given a further start for them only where its notes say so, on one choice of atoms. So a state with several holes may lie lower than any here, by some tenths of an eV or more, which would move or add levels on the valence band's side.", "A further hole began with its spin parallel to the others. "]}, "run_times": ["HSE06 single point, with a search for lower states, in our DFT code, 2 runs (64 atoms): 94 to 99 s each on 8 vCPUs (AMD EPYC).", "HSE06 relaxation, with a search for lower states, in our DFT code, 8 runs (64 atoms): 53 to 1,199 s each on 8 vCPUs (AMD EPYC, Intel Xeon).", "HSE06 band edges of the host in our DFT code (16 atoms): 16 s on 16 vCPUs (AMD EPYC).", "HSE06 relaxation of the host's own cell in our DFT code (16 atoms): 155 s on 8 vCPUs (Intel Xeon).", "HSE06 band edges of the host in our DFT code (16 atoms): 84 s on 8 vCPUs (Intel Xeon).", "DD-RSH-CAM single point, with a search for lower states, in our DFT code, 2 runs (64 atoms): 69 to 124 s each on 8 vCPUs (AMD EPYC).", "DD-RSH-CAM relaxation, with a search for lower states, in our DFT code, 8 runs (64 atoms): 70 to 1,882 s each on 8 vCPUs (AMD EPYC, Intel Xeon).", "DD-RSH-CAM band edges of the host in our DFT code (16 atoms): 28 s on 16 vCPUs (AMD EPYC).", "DD-RSH-CAM relaxation of the host's own cell in our DFT code (16 atoms): 94 s on 8 vCPUs (AMD EPYC).", "DD-RSH-CAM band edges of the host in our DFT code (16 atoms): 79 s on 8 vCPUs (AMD EPYC).", "HSE06 single point of a reference in our DFT code, 2 runs (1 to 4 atoms): 30 to 38 s each on 8 vCPUs (AMD EPYC).", "r²SCAN single point, with a search for lower states, in our DFT code, 3 runs (64 atoms): 20 to 86 s each on 8 vCPUs (AMD EPYC, Intel Xeon).", "r²SCAN single point of a reference in our DFT code, 2 runs (1 to 4 atoms): 4 to 5 s each on 8 vCPUs (AMD EPYC)."]}